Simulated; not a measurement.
{"formula": "Mo2SeS3", "space_group": "P3m1", "property": "electric field gradients and quadrupole couplings", "method": {"name": "r²SCAN+rVV10", "program": "dft", "known_error": "In our tests on 74 crystals, 83 quadrupole couplings of various elements lay typically 10% from the measured ones, and within 25% four times in five, though small ones can be far off."}, "notes": ["The gradients are for atoms at rest. Vzz is the tensor's principal value of largest size. A coupling is the size of eQVzz/h, for the isotope's tabulated quadrupole moment Q (Stone, IAEA, INDC(NDS)-0833, 2021). A site's number counts its element's sites in the structure's order."], "caution": "The crystal's structure or ground state is in some doubt; see the notes after the results.", "structure": {"cell": {"a": 3.205, "c": 12.596}, "sites": [["Mo", "1a", 0, 0, 0], ["Mo", "1b", "1/3", "2/3", 0.4899], ["Se", "1a", 0, 0, 0.6252], ["S", "1a", 0, 0, 0.3682], ["S", "1b", "1/3", "2/3", 0.1228], ["S", "1b", "1/3", "2/3", 0.8773]], "relaxed_in": "r²SCAN+rVV10", "starting_structure": "a calculated one from the Materials Project"}, "values": {"sites": {"Mo1": {"Vzz_1e21_V_per_m2": -8.16, "asymmetry": 0.0, "isotope": "95Mo", "quadrupole_coupling_size_MHz": 4.34, "highest_NQR_line_MHz": 1.3}, "Mo2": {"Vzz_1e21_V_per_m2": -6.74, "asymmetry": 0.0, "isotope": "95Mo", "quadrupole_coupling_size_MHz": 3.59, "highest_NQR_line_MHz": 1.08}, "Se": {"Vzz_1e21_V_per_m2": -10.4, "asymmetry": 0.0}, "S1": {"Vzz_1e21_V_per_m2": -5.27, "asymmetry": 0.0, "Vzz_axis": "along c", "isotope": "33S", "quadrupole_coupling_size_MHz": 8.84, "highest_NQR_line_MHz": 4.42}, "S2": {"Vzz_1e21_V_per_m2": -5.73, "asymmetry": 0.0, "Vzz_axis": "along c", "isotope": "33S", "quadrupole_coupling_size_MHz": 9.62, "highest_NQR_line_MHz": 4.81}, "S3": {"Vzz_1e21_V_per_m2": -5.55, "asymmetry": 0.0, "Vzz_axis": "along c", "isotope": "33S", "quadrupole_coupling_size_MHz": 9.31, "highest_NQR_line_MHz": 4.65}}}, "ground_state": {"method": "r²SCAN+rVV10", "program": "dft", "energy_above_hull_meV_per_atom": 7, "magnetic_order": "none"}, "notes_on_the_results": {"notes": ["By Löwdin's projections, S1's p orbital along the axis of Vzz holds 1.55 electrons, and the two across it 1.39 each on average; S2's p orbital along the axis of Vzz holds 1.55 electrons, and the two across it 1.38 each on average; S3's p orbital along the axis of Vzz holds 1.56 electrons, and the two across it 1.39 each on average. These counts move charge from anions to cations, so they compare only between sites with like neighbours, and to about 0.03 electron. So small an imbalance says little about the gradient.", "The remaining notes are on the crystal's structure and ground state.", "An estimate puts this formula's other structure higher. It rests on a stored DFT result in the DFT code's r²SCAN, shifted by a fit to the scale of the DFT code's r²SCAN+rVV10. Only the shift depends on a structure that a learned potential relaxed.", "At its size, the gap in r²SCAN+rVV10 is typically 20 to 40% too narrow, by our tests, and can be under half the real one."]}, "run_times": {"this_property": ["r²SCAN+rVV10 single point with electric field gradients (6 atoms, 432 k-points): 16 s on 4 vCPUs (AMD EPYC).", "r²SCAN+rVV10 single point (6 atoms, 432 k-points): 20 s on 4 vCPUs (AMD EPYC).", "Together these used 2.4 vCPU-minutes."]}}